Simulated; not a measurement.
{"formula": "Pd8AlBi2", "space_group": "C2/m", "property": "Bader charges", "method": {"name": "r²SCAN, with Bader's analysis of the density", "program": "our DFT code", "known_error": "In our tests on over 100 crystals, our DFT code's and VASP's mean charges of an element differed by 0.01 e in the median, and by about 0.3 e at most, in perchlorates, where our DFT code's match a calculation with all the electrons."}, "notes": ["Sites are numbered by element in the order of the structure's list, and are given only where an element's atoms differ by 0.05 e or more.", "A Bader charge is not an oxidation state: in a salt it's usually smaller, and in an alloy it also counts how the atoms share the space.", "Our own script averages the atoms' charges, and gives any maximum of the density on a bond between two like atoms of a non-metal or metalloid to those atoms.", "Electrons between the atoms, as in an electride, count as an atom's unless the density has a maximum there.", "The values leave out spin–orbit coupling."], "structure": {"cell": {"a": 14.837, "b": 4.22, "c": 6.195, "beta": 106.42}, "sites": [["Pd", "4i", 0.0806, 0, 0.4307], ["Pd", "4i", 0.1628, 0, 0.9261], ["Pd", "4i", 0.3446, 0, 0.7913], ["Pd", "4i", 0.4713, 0, 0.2233], ["Al", "2a", 0, 0, 0], ["Bi", "4i", 0.3043, 0, 0.3326]], "relaxed_in": "r²SCAN", "starting_structure": "a calculated one from the Alexandria database"}, "values": {"mean_charges_e": {"Pd": -0.38, "Al": 1.88, "Bi": 0.57}, "charges_of_unlike_sites_e": {"Pd1": -0.36, "Pd2": -0.43, "Pd3": -0.23, "Pd4": -0.49}, "mean_basin_volumes_Å3": {"Pd": 17.5, "Al": 6.5, "Bi": 19.9}}, "ground_state": {"method": "r²SCAN", "program": "our DFT code", "energy_above_hull_meV_per_atom": 41, "magnetic_order": "none"}, "run_times": {"this_property": ["Our DFT code, r²SCAN single point with Bader charges (11 atoms, 512 k-points): 25 s on 16 vCPUs (Intel Xeon)."]}}